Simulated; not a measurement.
{"formula": "Pu3HfO7", "space_group": "Cmcm", "property": "magnetic ground state among collinear orders", "method": {"name": "r²SCAN", "program": "dft", "known_error": "On compounds of Ce, Yb and the actinides in our tests, it told rightly whether a magnet has a net moment or is an antiferromagnet in 29 of 41, and gave moments to 30 of 43 that have no magnetic order."}, "notes": ["The moments are spins alone, and a site's is that within a sphere whose radius is about 0.4 of its atom's shortest bond.", "A label such as Pu1 counts that element's sites, in the structure's order.", "The values with spin–orbit coupling rest on a further run, with no atom moved and the spins started along c. All the others leave it out. A small change in an actinide's spin doesn't show that the coupling matters little.", "The polarisation is averaged over about 0.1 eV.", "A partly filled 5f shell has several states in r²SCAN, and a calculation can end in one that is up to 0.1 eV per atom above the lowest, with another gap and another ranking of the magnetic orders.", "The moments on plutonium are the spins alone, without the orbital moment, which opposes the spin and is usually as large or larger. The real moments on plutonium, and their order, may be quite different, or they may vanish.", "r²SCAN can give a metal moments that are too large, or that the real one lacks, and can choose the wrong order."], "caution": "Some of these results are doubtful; see the notes after them.", "structure": {"cell": {"a": 7.515, "b": 10.779, "c": 7.696}, "sites": [["Pu", "4a", 0, 0, 0], ["Pu", "8g", 0.2338, 0.2643, 0.25], ["Hf", "4b", 0, 0.5, 0], ["O", "4c", 0, 0.1353, 0.25], ["O", "4c", 0, 0.4283, 0.25], ["O", "4c", 0, 0.8706, 0.25], ["O", "16h", 0.2096, 0.374, 0.5297]], "relaxed_in": "r²SCAN", "starting_structure": "a guess, made by putting other elements into another crystal's structure, and relaxing or resizing it with learned potentials"}, "values": {"magnetic_order": "ferromagnetic", "kind_of_order_is_decided_in_this_method": true, "net_moment_μB_per_formula_unit": 14.0, "magnetisation_T": 1.05, "site_moments_μB": {"Pu1": 4.37, "Pu2": 3.98, "O1": -0.05, "O3": -0.05}, "spin_polarisation_at_fermi_level_percent": 100, "whole_band_gap_of_the_insulating_spin_eV": 4.4, "with_spin_orbit": {"sizes_of_spin_moments_μB": {"Pu": {"from": 3.84, "to": 4.18}}, "net_spin_moment_μB_per_formula_unit": 13.56}, "without_it_on_the_same_k_points": {"sizes_of_spin_moments_μB": {"Pu": {"from": 3.98, "to": 4.37}}, "net_spin_moment_μB_per_formula_unit": 14.0}, "list_of_orders": [{"order": "parallel spins", "energy_meV_per_magnetic_atom": 0}, {"order": "spins opposed in none of the Pu2–Pu2 pairs at 3.51 Å, all of the Pu1–Pu2 pairs at 3.76 Å, none of the Pu1–Pu1 pairs at 3.85 Å and none of the Pu1–Pu2 pairs at 3.86 Å", "energy_meV_per_magnetic_atom": 4.7}, {"order": "spins opposed in none of the Pu2–Pu2 pairs at 3.51 Å, half of the Pu1–Pu2 pairs at 3.76 Å, all of the Pu1–Pu1 pairs at 3.85 Å and half of the Pu1–Pu2 pairs at 3.86 Å", "energy_meV_per_magnetic_atom": 7.5}, {"order": "spins opposed in all of the Pu2–Pu2 pairs at 3.51 Å, half of the Pu1–Pu2 pairs at 3.76 Å, none of the Pu1–Pu1 pairs at 3.85 Å and half of the Pu1–Pu2 pairs at 3.86 Å", "energy_meV_per_magnetic_atom": 31}]}, "ground_state": {"method": "r²SCAN", "program": "dft", "energy_above_hull_meV_per_atom": 10}, "notes_on_the_results": {"notes": ["By their coarse meshes of k-points, the list's energies can be several meV off.", "This is the lowest state found from 14 collinear starts. The list's distances and energies, per Pu, are from rougher runs with fewer k-points, on the structure relaxed from parallel spins. With the two compared states relaxed and with the full k-points, the best other state (spins opposed in none of the Pu2–Pu2 pairs at 3.51 Å, half of Pu1–Pu2 at 3.76 Å, all of Pu1–Pu1 at 3.85 Å and half of Pu1–Pu2 at 3.86 Å) lies 4.8 meV per Pu higher. The list leaves out further states, from +11.0 up.", "It is a half-metal, with its gap in the minority spin. r²SCAN puts the filled 5f levels of plutonium too high and the empty ones too low, which can close a gap, and then makes its magnetic order and spin polarisation unreliable. Such salts are usually insulators, so the real crystal may well have a gap."]}}